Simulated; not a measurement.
{"film": "amorphous In–Ga–Zn oxide (In:Ga:Zn = 4:2:3)", "defect": "one or two trapped holes", "series": "Trapped holes in amorphous In–Ga–Zn oxide (In:Ga:Zn = 4:2:3), from site to site", "method": "Plane-wave PAW DFT in our DFT code, at the one k-point (¼, ¼, ¼) and at the film's own fixed lattice. r²SCAN found the structures, with the middle of a smooth cutoff at 330 eV in the searches and then at 540 eV. HSE06, DD-PBE0 and HISS are single points at those structures, at 510 eV. DD-PBE0 has 1/ε∞ = 0.267 of exact exchange, by the film's calculated ε∞, and HISS is a double range-separated hybrid. An even number of electrons was relaxed without spin, and then tested for a lower magnetic state in r²SCAN, but not in the hybrids. \"HSE06, relaxed\" is no single point, but has each structure converged again in HSE06. At each charge DFT relaxed starting structures about the site. Where a first round of those gave a form of the wanted sort, with an even number of electrons, a learned potential proposed more. The lowest form of that sort was taken, which needn't be the lowest in the cell. Where hops were searched, it then settled, step by step, into any lower minimum that it reaches with its charge kept, either over less than 0.2 eV or, if that minimum is no hop away, by a way no higher than its lowest hop. The film wasn't annealed about it. No atom comes or goes, and charge 0 is the perfect film. At +2 two O are bonded, as a peroxide. The first starts lay within about 3.5 Å of the chosen O, and were followed wherever they relaxed to. At +1 one hole is trapped, within 4.2 Å of the chosen O, and may lie on other atoms. A single hole counts as trapped if two atoms have at least 0.45 of its spin in r²SCAN, by Hirshfeld's moments. r²SCAN tends to spread a hole, and to distort the film too little about it. It may find none where a hybrid would, and the hybrids' single points may bind one too weakly. That, or a missed form, would make the correlation energy U too low. So a hole was also relaxed in HSE06 directly, with the metals pushed back from one O near the defect, and the spin set there. It began from r²SCAN's lowest minimum, or from the form with no hole, and r²SCAN's starts may include its result. In \"HSE06, relaxed\", levels and comparisons between sites take the lower of the two forms, unless that hole went over 4.2 Å away. Where it's over 0.1 eV the lower, those comparisons leave out the other methods' values that involve this charge, as a film's means always do. They leave out those values in every method where HSE06's hole didn't stay at the defect, and r²SCAN's lies over 0.2 eV above one that spread or went elsewhere. A formation energy has the Fermi level at the same method's conduction edge and has Kumagai and Oba's correction for a charge's images. A level (q/q′) is the Fermi level at which those charges' lowest forms tie. Unless they say otherwise, levels are counted from the same method's conduction edge in the perfect cell, with its atoms at rest, so a positive one is in the band. The valence edge is that cell's highest filled level, and a level under it means that the holes would rather be in the band. Two charges' forms may lie at different places, and what is calculated from both then includes the energy of that move. The edges are from a 2×2×2 mesh through Γ. Electrons that spread over more than a quarter of the atoms are the band's, and give no value. Atoms' charges and spins, lengths and harmonic wavenumbers are r²SCAN's, the last with all but the defect's own atoms held. A free energy adds the ideal gases, those atoms' modes and an O₂'s spin states, less the chosen O's three modes for each O of the film that those atoms include or replace, and no other change in the film's vibrations or edges. To see whether the glass itself had relaxed, each of r²SCAN's forms was undone and relaxed, which can miss a gain. A form one hop away wasn't, and may include one. It's the end of a hop that was recorded, and others may end lower. In, Ga and Zn count as bonded to O, F or N within 2.65, 2.35 and 2.5 Å, and to Cl within 0.35 more. Two anions are bonded within 2.1 Å, or 2.3 with Cl. A metal's count of O leaves out an added O₂. Its bond to O is broken or made if it passes that length by 0.15 Å on both sides. Coordinates are in Å from the middle of the defect's anions, or from the O that has most of a lone hole, as are a form's distances to the chosen site and to other forms. The film's change leaves out any atom that is added or taken out, with its bonds.", "film's_making": "The film is modelled by 6 cubic, periodic and stoichiometric cells of 168 atoms, with no surface and no hydrogen of their own. A learned potential cooled each from a melt, at 10 K/ps from 1,900 to 700 K, at no pressure. 2 more of this film's cells were dropped for beginning to crystallise. r²SCAN relaxed the cells to zero pressure, though a cube keeps a shear stress of about 1 GPa, and aged them: it put a vacancy (neutral, and +2) or a proton at each O, or a hydride beside each metal atom, relaxed, undid that and relaxed again, and kept any form that was over 0.04 eV lower with no O–O or metal–metal bond. A wider search can still find lower ones. A sputtered or ALD film isn't made so, and its structure may differ.", "known_errors": "At 30 sites of ten such defects in three compositions, r²SCAN's search was repeated with up to twice the starts and other random shakes. Of their 55 forms, 51 kept their energy within 0.05 eV. The other four differed by 0.3 to 0.5 eV (20 to 35% of r²SCAN's mean gap), two each way, so a search can miss a lower form. In cells four times as large, relaxed again in r²SCAN at the lower cutoff and with no new search, 55 formation energies moved by 0.13 eV, and 39 levels by 0.12 (root mean squares; both about 9% of that gap). Those of charged added O, of two holes and of two trapped electrons moved by up to 0.5. One lone hole spread further there. At the same structures, 16 r²SCAN levels differed in VASP by 0.04 eV, and 47 formation energies by 0.08 (root mean squares; 3 and 6% of that gap). From each method's conduction edge, 27 two-electron levels of added O, and of N, F or Cl in an O's place, lay on average 0.60 eV higher in r²SCAN than in the RPA with G₀W₀'s edge, and 0.42 higher in HSE06 (20 and 14% of G₀W₀'s gap). DD-PBE0's and HISS's differed from the RPA's by 2 and 4% of it (root mean squares).", "lab_check": "No energy or level of this defect in an amorphous film was compared with a measurement, so those and their trends with composition are unchecked. We found no sound measured energy of a peroxide of In, Ga or Zn. In crystals, the enthalpies of making Li₂O₂, SrO₂ and BaO₂ from their metals' oxides and O₂ were compared with measured ones, at 298 K and with r²SCAN's harmonic modes. HSE06's were too high by 0.29 eV for each added O (a root mean square; 49% of their size), which misses our bar of 0.2 eV, DD-PBE0's by 49%, HISS's by 41% and r²SCAN's by 27%. HSE06's changes between metals were off by 17% of the measured changes, within our bar of 50%. In crystalline β-Ga₂O₃ a spin resonance is put down to a hole that traps itself on one O, though that is disputed. r²SCAN's search found none there, which is a miss. HSE06's direct relaxation was added after that, and so doesn't count, but traps one, with its level 0.14 eV (3% of the gap) over the valence edge. HSE06's gap of amorphous InGaZnO₄ is 21% under measured ones, and DD-PBE0's and HISS's are 8 to 9% over.", "cell": {"atoms": "In32 Ga16 Zn24 O96", "side_Å": 12.91, "film's_density_g/cm³": 6.04}, "site": "cell 5, site 82, an O that was chosen for having the largest share of its cell's highest filled level in r²SCAN", "that_O_in_the_perfect_film": {"its_metals_(and_how_many_O_each_has)": "Zn at 1.91 Å (4 O), In at 2.11 Å (6 O), In at 2.12 Å (6 O)", "Bader_charge_e": -1.3, "electron's_potential_energy_over_the_mean_at_O_eV": 1.19, "atoms_within_3.5_Å_of_it_xyz": "O 0.00 0.00 0.00; Zn 0.49 -1.07 -1.50; In -1.14 -1.29 1.23; In -0.52 1.90 0.78; Ga 1.92 1.54 -0.84; O -1.86 0.53 1.96; O 0.14 2.44 -1.31; O 1.52 0.43 -2.36; O 0.79 -1.77 2.09; O 1.63 2.22 1.01; O -0.65 -3.06 -0.01; O -2.31 0.13 -2.31; O 3.27 0.32 -0.12; O 2.06 -2.39 -1.16; O -2.36 2.57 0.02"}, "cell's_gap_eV": {"r²SCAN": 1.12, "HSE06": 2.2, "DD-PBE0": 3.06, "HISS": 3.15, "HSE06, relaxed": 2.27}, "calculated_static_permittivity_in_the_correction": 13.1, "charges": [{"charge": "+2", "starting_structures": "49, of which 4 shared their charge with a band, or had no bond to hold it", "it_is": "a peroxide ion", "bonds": ["O–O at 1.478 Å"], "its_anions": [{"atom": "O", "its_metals_(and_how_many_O_each_has)": "In at 2.17 Å (5 O), In at 2.19 Å (6 O), Zn at 2.50 Å (5 O)", "Bader_charge_e": -0.71}, {"atom": "O", "its_metals_(and_how_many_O_each_has)": "Zn at 2.01 Å (4 O), In at 2.28 Å (6 O)", "Bader_charge_e": -0.66}], "from_the_chosen_site_Å": 1.87, "film's_change": {"furthest_move": "O by 1.16 Å", "move_over_0.5_Å": "2 O", "bonds_broken": "1 In–O"}, "atoms_within_3.5_Å_xyz": "O -0.52 0.13 -0.51; O 0.52 -0.13 0.51; Zn 1.95 -1.20 -0.42; In -2.01 -1.44 -0.59; In -0.81 2.28 -0.83; O 0.70 -1.96 -1.74; In 0.12 -1.29 2.43; O -1.83 -1.54 1.48; O 1.54 2.44 -0.02; Zn -0.06 -0.48 -2.88; O 2.92 0.42 -1.06; O -0.98 2.69 1.29; O -0.27 0.65 3.08; O -0.10 1.54 -2.84; In 0.88 2.32 2.11; O 0.76 -3.04 1.19; Zn 1.98 1.66 -2.36", "its_own_atoms'_wavenumbers_cm⁻¹": [844, 513, 439, 326, 272, 212], "formation_energy_eV": {"r²SCAN": 2.54, "HSE06": 2.98, "DD-PBE0": 3.74, "HISS": 4.05, "HSE06, relaxed": 3.02}, "of_which_the_images'_correction_in_r²SCAN_eV": 0.48}, {"charge": "+1", "starting_structures": "11", "atoms_with_at_least_0.1_of_the_hole's_spin": [{"atom": "O", "its_metals_(and_how_many_O_each_has)": "Zn at 1.96 Å (4 O), In at 2.23 Å (6 O), In at 2.36 Å (6 O)", "Bader_charge_e": -0.85, "spin": 0.73}, {"atom": "O", "its_metals_(and_how_many_O_each_has)": "Ga at 1.82 Å (4 O), In at 2.14 Å (5 O), In at 2.17 Å (6 O)", "Bader_charge_e": -1.23, "spin": 0.1, "from_the_first_Å": 2.68}], "from_the_chosen_site_Å": 0.06, "film's_change": {"furthest_move": "In by 0.19 Å"}, "atoms_within_3.5_Å_xyz": "O 0.00 0.00 0.00; Zn 0.53 -1.12 -1.52; In -1.29 -1.28 1.29; In -0.56 2.12 0.88; Ga 1.90 1.60 -0.82; O 0.73 -1.59 2.03; O -1.83 0.62 1.94; O 0.10 2.45 -1.23; O 1.47 0.46 -2.31; O 1.58 2.25 1.06; O -0.69 -2.98 0.02; O -2.22 0.15 -2.18; O 3.20 0.35 -0.07; O 2.02 -2.38 -1.12; O -0.65 -1.95 -2.82", "formation_energy_eV": {"r²SCAN": 1.19, "HSE06": 1.56, "DD-PBE0": 1.93, "HISS": 2.0, "HSE06, relaxed": 1.58}, "of_which_the_images'_correction_in_r²SCAN_eV": 0.12, "the_hole_as_it_relaxed_in_HSE06_directly,_with_that_method's_lengths_and_spins": {"atoms_with_at_least_0.1_of_the_hole's_spin": [{"atom": "O", "its_metals_(and_how_many_O_each_has)": "Zn at 1.99 Å (4 O), In at 2.25 Å (6 O), In at 2.39 Å (6 O)", "spin": 0.85}], "from_the_chosen_site_Å": 0.06, "from_the_other_charges'_forms_Å": {"+2": 1.9}, "film's_change": {"furthest_move": "In by 0.22 Å"}, "formation_energy_eV": {"HSE06, relaxed": 1.58}}}], "between_the_charges'_forms_in_r²SCAN_Å": {"+2 and +1": 1.9}, "levels_from_the_conduction_edge_eV": {"(+2/0)": {"r²SCAN": -1.27, "HSE06": -1.49, "DD-PBE0": -1.87, "HISS": -2.02, "HSE06, relaxed": -1.51}, "(+2/+1)": {"r²SCAN": -1.35, "HSE06": -1.41, "DD-PBE0": -1.81, "HISS": -2.04, "HSE06, relaxed": -1.44}, "(+1/0)": {"r²SCAN": -1.19, "HSE06": -1.56, "DD-PBE0": -1.93, "HISS": -2.0, "HSE06, relaxed": -1.58}}, "those_levels_over_the_valence_edge_eV": {"(+2/0)": {"r²SCAN": -0.15, "HSE06": 0.72, "DD-PBE0": 1.19, "HISS": 1.13, "HSE06, relaxed": 0.76}, "(+2/+1)": {"r²SCAN": -0.23, "HSE06": 0.79, "DD-PBE0": 1.25, "HISS": 1.11, "HSE06, relaxed": 0.83}, "(+1/0)": {"r²SCAN": -0.07, "HSE06": 0.64, "DD-PBE0": 1.13, "HISS": 1.15, "HSE06, relaxed": 0.69}}, "correlation_energy_U,_the_second_electron's_level_less_the_first's_eV": {"r²SCAN": 0.16, "HSE06": -0.15, "DD-PBE0": -0.12, "HISS": 0.04, "HSE06, relaxed": -0.14}, "notes": ["In r²SCAN the level (+2/0) is under the valence edge, so that charge's holes would rather be in the band.", "In r²SCAN the level (+2/+1) is under the valence edge, so that charge's holes would rather be in the band.", "In r²SCAN the level (+1/0) is under the valence edge, so that charge's holes would rather be in the band."], "note_on_the_runs": "A run of rough relaxations has up to four, with the time of all and the steps of the longest.", "run_times": ["rough r²SCAN relaxations of a search, in our DFT code, 26 runs (168 atoms): 84 to 1,271 s each on 4 vCPUs (AMD EPYC, Intel Xeon).", "relaxations with a learned potential, and not DFT (168 atoms): 10 s on one shared H100.", "r²SCAN relaxation and single point, in our DFT code, 3 runs (168 atoms): 261 to 741 s each on 8 vCPUs (AMD EPYC, Intel Xeon).", "single points in HSE06, DD-PBE0, HISS, with the search for lower states, in our DFT code, 2 runs (168 atoms): 43 to 105 s each on one H100.", "HSE06 relaxation and single point, in our DFT code, 3 runs (168 atoms): 23 to 51 s each on one H100.", "r²SCAN force constants by finite differences, in our DFT code, 2 runs (168 atoms): 304 to 380 s each on 8 vCPUs (AMD EPYC, Intel Xeon).", "rough r²SCAN relaxations of a search, in our DFT code (168 atoms): 48 s on 8 vCPUs (AMD EPYC).", "single points in HSE06, DD-PBE0, HISS, with the search for lower states, in our DFT code (168 atoms): 76 s on one H200.", "HSE06 relaxation and single point, in our DFT code (168 atoms): 23 s on one H200.", "single points in r²SCAN, HSE06, DD-PBE0, HISS, with the search for lower states, in our DFT code (168 atoms): 124 s on one H200.", "single points in HSE06, with the search for lower states, in our DFT code (168 atoms): 43 s on one H200."]}